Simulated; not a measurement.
{"formula": "La4Ag5Sb7", "space_group": "I-42m", "property": "plasma frequency and Fermi velocity", "method": {"name": "r²SCAN+rVV10", "program": "The DFT code and BoltzTraP2 26.3.1", "known_error": "In our tests on 28 metals, its plasma frequencies missed the measured ones by 13% in the median and were mostly too high, most of all in the magnets Fe and FeSn, at 1.7 and 2.6 times the measured."}, "notes": ["BoltzTraP2 interpolated the bands from 2360 irreducible k-points. The sums over the Fermi surface are at 300 K, without spin–orbit coupling. The plasma frequency is Drude's, unscreened. All electrons are taken to have one mean free path λ, which isn't calculated. Correlations that make electrons heavier are left out."], "values": {"plasma_frequency_eV": 3.35, "rms_fermi_velocity_1e5_m_per_s": 8.87, "resistivity_times_mean_free_path_1e-16_ohm_m2": 43.4, "lowest_plasma_frequency_eV": 0.6, "highest_plasma_frequency_eV": 4.08, "resistivity_times_mean_free_path_along_best_axis_1e-16_ohm_m2": 29.6, "resistivity_times_mean_free_path_along_worst_axis_1e-16_ohm_m2": 624}, "structure": {"cell": {"a": 6.179, "c": 21.835}, "sites": [["La", "8i", 0.2433, 0.2433, 0.3815], ["Ag", "2a", 0, 0, 0], ["Ag", "4d", 0, 0.5, 0.25], ["Ag", "4e", 0, 0, 0.2515], ["Sb", "2b", 0, 0, 0.5], ["Sb", "4c", 0, 0.5, 0], ["Sb", "8i", 0.245, 0.245, 0.1649]], "relaxed_in": "r²SCAN+rVV10", "starting_structure": "a calculated one from the Alexandria database"}, "ground_state": {"method": "r²SCAN+rVV10", "program": "dft", "energy_above_hull_meV_per_atom": 44, "magnetic_order": "none"}, "notes_on_the_results": {"notes": ["The plasma frequency is 4.08 eV in the ab plane and 0.60 along c, with a root mean square of 3.35. On their own k-mesh, these sums have 0.14 states per eV and atom at the Fermi level.", "The resistivity times λ is 29.6 × 10⁻¹⁶ Ω m² in the ab plane and 624 along c, with a harmonic mean of 43.4."]}, "run_times": {"this_property": ["r²SCAN+rVV10 single point with band energies, 13 runs (16 atoms, 147 k-points): from 19 s (bands at 30 k-points) to 3.2 min (bands at 840 k-points) on 16 vCPUs (AMD EPYC), summing to 23 min.", "BoltzTraP2, band interpolation and Boltzmann transport, 6 runs (16 atoms, 4 bands): from 3 s (30 irreducible k-points) to 44 s (2,360 irreducible k-points) on 4 vCPUs (AMD EPYC), summing to 73 s.", "Together these used 6.2 vCPU-hours."]}}